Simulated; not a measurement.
{"formula": "Be(H2PO2)2", "space_group": "P4_12_12", "property": "second-order optical susceptibility", "method": {"name": "the symmetry of the structure as r²SCAN+rVV10 relaxed it, within 0.03 Å", "program": "dft", "known_error": "It is exact for that structure, but the relaxation can lose a weak distortion, and can't find one that the starting structure's symmetry forbids."}, "notes": ["It is zero at low frequency, since the point group allows only d₁₄ = −d₂₅, which Kleinman's symmetry forbids there. At higher frequencies d₁₄ needn't be zero.", "The remaining notes are on the crystal's structure and ground state.", "The gap in r²SCAN+rVV10 is typically 20 to 30% too narrow, by our tests."], "structure": {"cell": {"a": 4.998, "c": 19.024}, "sites": [["Be", "4a", 0.01, 0.01, 0], ["H", "8b", 0.0075, 0.1623, 0.1851], ["H", "8b", 0.018, 0.4378, 0.3543], ["P", "8b", 0.0036, 0.4411, 0.1752], ["O", "8b", 0.0565, 0.2197, 0.9362], ["O", "8b", 0.0617, 0.7113, 0.9715]], "relaxed_in": "r²SCAN+rVV10", "starting_structure": "a measured one from the Crystallography Open Database"}, "values": {"powder_d_pm_per_V": 0.0, "largest_d_with_pump_and_harmonic_polarised_alike_pm_per_V": 0.0}, "ground_state": {"method": "r²SCAN+rVV10", "program": "dft", "energy_above_hull_meV_per_atom": 32, "magnetic_order": "none"}, "notes_on_the_results": {"notes": ["The remaining notes are on the crystal's structure and ground state.", "Its volume ends 6% smaller than in the measured structure from which it began. The calculation leaves out thermal and zero-point expansion."]}}